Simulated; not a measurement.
{"formula": "FeGeF6", "space_group": "P-1", "property": "altermagnetism and spin splitting", "method": {"name": "r²SCAN+U (U = 2.5 eV on Fe)", "program": "dft", "known_error": "Its classing of a given order agreed with a second analysis for all 137 antiferromagnets in our tests, so it is as sure as the calculated order and structure."}, "notes": ["In the calculated order, spins are opposed in all of the Fe–Fe pairs at 4.93 Å and in none at 5.00 Å. The real crystal's pattern can be another.", "The remaining notes are on the crystal's structure and ground state.", "In our tests on five chlorides and bromides, the gap in r²SCAN with a U was up to 1.5 eV too narrow. We have tested no fluoride, whose gap may be several eV too narrow.", "r²SCAN+U can choose the wrong magnetic order, or give one to a crystal that really has none.", "With a U, an order of the d orbitals can distort a crystal far more than it really does."], "values": {"is_altermagnet": false, "largest_spin_moment_within_a_sphere_μB": 3.5}, "structure": {"cell": {"a": 4.933, "b": 5.004, "c": 5.334, "alpha": 63.06, "beta": 62.73, "gamma": 60.84}, "sites": [["Fe", "1a", 0, 0, 0], ["Ge", "1h", 0.5, 0.5, 0.5], ["F", "2i", 0.1412, 0.3972, 0.7351], ["F", "2i", 0.2658, 0.8509, 0.2712], ["F", "2i", 0.4033, 0.7312, 0.7262]], "relaxed_in": "r²SCAN+U (U = 2.5 eV on Fe)", "starting_structure": "a calculated one, made by putting other elements into a structure from the Materials Project or the Crystallography Open Database and relaxing it with the learned potential PET-OMat"}, "ground_state": {"method": "r²SCAN+U", "program": "dft", "energy_above_hull_meV_per_atom": 0, "magnetic_order": "antiferromagnetic"}, "notes_on_the_results": {"notes": ["It isn't an altermagnet, since a translation takes one spin's atoms to the other's, which makes the two spins' bands the same at every k-point. None of the orders that were searched is one.", "The remaining notes are on the crystal's structure and ground state.", "The crystal's relaxation began in space group R-3 with 8 atoms in the primitive cell, and didn't keep that symmetry."]}}